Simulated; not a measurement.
{"formula": "MnSn2", "space_group": "I4/mcm", "property": "Bader charges", "method": {"name": "r²SCAN, with Bader's analysis of the density", "program": "our DFT code", "known_error": "In our tests on over 100 crystals, our DFT code's and VASP's mean charges of an element differed by 0.01 e in the median, and by about 0.3 e at most, in perchlorates, where our DFT code's match a calculation with all the electrons."}, "notes": ["Sites are numbered by element in the order of the structure's list, and are given only where an element's atoms differ by 0.05 e or more.", "A range is over the atoms of one site, which the magnetic order or its distortion makes unlike.", "A Bader charge is not an oxidation state: in a salt it's usually smaller, and in an alloy it also counts how the atoms share the space.", "Our own script averages the atoms' charges, and gives any maximum of the density on a bond between two like atoms of a non-metal or metalloid to those atoms.", "Electrons between the atoms, as in an electride, count as an atom's unless the density has a maximum there.", "The values leave out spin–orbit coupling.", "The remaining notes are on the crystal's structure and ground state.", "A crystal with this formula and space group has been made, but this one began from another, predicted structure, and needn't have the same arrangement of atoms.", "r²SCAN puts grey tin, the reference for Sn, about 0.1 eV per atom too far below white tin, the metal (against the real difference in Mehl et al., arXiv:2010.07168). So a metal's formation energy can be about 0.1 eV too high for each Sn atom, as our fit to measured intermetallics also finds, with a wide scatter. That changes its energy above the hull only where elemental Sn is a competing phase.", "r²SCAN can give a metal moments that are too large, or that the real one lacks, and can choose the wrong order.", "r²SCAN's large moments on Mn made several metals' volumes over 5% too large in our tests."], "caution": "The crystal's structure or ground state is in some doubt; see the notes after the results.", "structure": {"cell": {"a": 6.701, "c": 11.579}, "sites": [["Mn", "4a", 0, 0, 0.25], ["Mn", "4c", 0, 0, 0], ["Sn", "16l", 0.1612, 0.6612, 0.1311]], "relaxed_in": "r²SCAN", "starting_structure": "a calculated one from the Alexandria database"}, "values": {"mean_charges_e": {"Mn": 0.36, "Sn": -0.18}, "charges_of_unlike_sites_e": {"Mn1": 0.29, "Mn2": 0.42, "Sn": {"from": -0.22, "to": -0.14}}, "mean_basin_volumes_Å3": {"Mn": 14.5, "Sn": 25.2}}, "ground_state": {"method": "r²SCAN", "program": "our DFT code", "energy_above_hull_meV_per_atom": 62, "magnetic_order": "antiferromagnetic"}, "notes_on_the_results": {"notes": ["The remaining notes are on the crystal's structure and ground state.", "Another structure of this formula, a measured one (COD 2207460) in space group I4/mcm too but with its atoms arranged differently, lies 12 meV per atom below the crystal.", "In its magnetic order, a distortion shifts atoms by up to 0.03 Å, which is averaged out in the structure that is given."]}, "run_times": {"this_property": ["Our DFT code, r²SCAN single point with Bader charges (12 atoms, 432 k-points, spin-polarised): 89 s on 16 vCPUs (Intel Xeon)."]}}